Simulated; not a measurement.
{"formula": "Na3Sb", "space_group": "P6_3/mmc", "property": "the gap in a hybrid whose share of exact exchange follows the crystal's screening", "method": {"name": "a dielectric-dependent hybrid, starting from the crystal as relaxed in r²SCAN+rVV10", "program": "dft", "run_in": "DD-r²SCANH with spin–orbit coupling", "in_general": "DD-r²SCANH is r²SCAN with a share 1/ε∞ of exact exchange at every range. Elements beyond Ni bring spin–orbit coupling, except beside some lanthanides. Zero-point motion, narrowing wide gaps by up to 1 eV, is omitted. Allowing for both, over 39 solids (Riemelmoser et al., 2026, Nat. Commun. 17, 8323) its mean error was 0.1 eV for gaps under 4.5 eV and 0.4 above. HSE06 rivals it only below 2 eV. The DFT code gives the permittivity and the levels, and our own scripts find the band edges among them.", "caveats": ["This hybrid has no fitted number, but its authors chose r²SCAN as its base by agreement with measured band gaps, and this crystal may have been among those compared."]}, "values": {"band_gap_by_DD-r²SCANH_in_eV": 1.33, "excess_of_the_least_direct_gap_over_the_band_gap_by_DD-r²SCANH_in_eV": 0, "electronic_permittivity_by_r²SCAN": 7.1}, "structure": {"cell": {"a": 5.305, "c": 9.436}, "sites": [["Na", "2b", 0, 0, 0.25], ["Na", "4f", "1/3", "2/3", 0.5832], ["Sb", "2c", "1/3", "2/3", 0.25]], "relaxed_in": "r²SCAN+rVV10", "starting_structure": "a measured one from the Crystallography Open Database"}, "notes_on_the_results": {"notes": ["The DFT code calculated the crystal as relaxed in r²SCAN+rVV10, with no atom moved, in the dielectric-dependent hybrid DD-r²SCANH, which here is r²SCAN with 14.1% exact exchange at every range.", "That share is the inverse of the electronic permittivity, which by perturbation theory in r²SCAN is 7.10, the mean of the principal values 7.00, 7.15 and 7.15.", "Band gap in DD-r²SCANH, with spin–orbit coupling: 1.33 eV, direct, at Γ. Without the coupling the band gap is 1.52 eV."]}, "run_times": {"this_calculation": ["r²SCAN DFPT permittivity and Born charges with their ground state (8 atoms, 144 k-points, 405-point k-mesh for the density and further k-points of its own for the field's response): 28 s on 16 vCPUs (AMD EPYC).", "r²SCAN-based global hybrid single point (8 atoms, 75 k-points): 18 s on 16 vCPUs (Intel Xeon).", "r²SCAN-based global hybrid single point with band energies (8 atoms, 75 k-points, bands at 3 k-points): 39 s on 16 vCPUs (Intel Xeon).", "r²SCAN+SOC single point with band energies (8 atoms, 75 k-points, with a search for the band edges over many further k-points): 4 s on 16 vCPUs (AMD EPYC).", "r²SCAN-based global hybrid+SOC single point (8 atoms, 75 k-points): 73 s on 16 vCPUs (AMD EPYC).", "Together these used 43 vCPU-minutes."]}}